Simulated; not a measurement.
{"formula": "Ta3RuRh2", "space_group": "P4/mmm", "property": "plasma frequency and Fermi velocity", "method": {"name": "r²SCAN", "program": "The DFT code and BoltzTraP2 26.3.1", "known_error": "In our tests on 28 metals, its plasma frequencies missed the measured ones by 13% in the median and were mostly too high, most of all in the magnets Fe and FeSn, at 1.7 and 2.6 times the measured."}, "notes": ["BoltzTraP2 interpolated the bands from 207 irreducible k-points. The sums over the Fermi surface are at 300 K, without spin–orbit coupling. The plasma frequency is Drude's, unscreened. All electrons are taken to have one mean free path λ, which isn't calculated. Correlations that make electrons heavier are left out."], "structure": {"cell": {"a": 2.921, "c": 11.047}, "sites": [["Ta", "1a", 0, 0, 0], ["Ta", "2g", 0, 0, 0.3394], ["Ru", "1d", 0.5, 0.5, 0.5], ["Rh", "2h", 0.5, 0.5, 0.1704]], "relaxed_in": "r²SCAN", "starting_structure": "a calculated one from the Alexandria database"}, "values": {"plasma_frequency_eV": 5.94, "rms_fermi_velocity_1e5_m_per_s": 4.74, "resistivity_times_mean_free_path_1e-16_ohm_m2": 7.26, "lowest_plasma_frequency_eV": 4.85, "highest_plasma_frequency_eV": 6.42, "resistivity_times_mean_free_path_along_best_axis_1e-16_ohm_m2": 6.28, "resistivity_times_mean_free_path_along_worst_axis_1e-16_ohm_m2": 10.5}, "ground_state": {"method": "r²SCAN", "program": "dft", "energy_above_hull_meV_per_atom": 75, "magnetic_order": "none"}, "notes_on_the_results": {"notes": ["The plasma frequency is 6.42 eV in the ab plane and 4.85 along c, with a root mean square of 5.94. On their own k-mesh, these sums have 0.94 states per eV and atom at the Fermi level.", "The resistivity times λ is 6.28 × 10⁻¹⁶ Ω m² in the ab plane and 10.5 along c, with a harmonic mean of 7.26."]}, "run_times": {"this_property": ["r²SCAN single point with band energies, 3 runs (6 atoms, 484 k-points): from 9 s (bands at 84 k-points) to 17 s (bands at 320 k-points) on 4 vCPUs (Intel Xeon), summing to 39 s.", "BoltzTraP2, band interpolation and Boltzmann transport, 2 runs (6 atoms, 9 bands): 9 s (84 irreducible k-points) and 10 s (207 irreducible k-points) on 4 vCPUs (Intel Xeon).", "Together these used 3.9 vCPU-minutes."]}}